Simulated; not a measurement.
{"formula": "Fe5Ga3", "space_group": "Cmmm", "property": "orbital make-up of the electronic states", "method": {"name": "r²SCAN, with Löwdin's projections of the states", "program": "our DFT code", "known_error": "In our tests on 61 crystals, our DFT code and VASP agreed within 0.05 eV on a centre and 1 point on a share nine times in ten, but another choice of orbitals often changes a share by 10 to 60% of itself, and typically moves a centre by 0.1 eV, or by 0.3 for an early metal's d and 0.7 for a metal's p."}, "notes": ["Our DFT code projects the states on free atoms' orbitals, made orthogonal by Löwdin's method, and our own script averages over energy, so counts and shares are approximate.", "A shell's centre is the mean energy of the middle 80% of its filled states, over all its element's atoms, and its marks are the means around their 10% and 90% points. Its count includes its share of the bonds, so a formally empty shell has one too.", "Energies are from the Fermi level, and states are counted down to −12 eV, or −17 for Ga 4s and Ga 4p. A shell may have gaps between its marks, so its centre is a mean and needn't be a level. Weight in a distant band can pull a mark far out, and the centre too.", "Densities of states are of both spins, and are converged to about 5%, except beside narrow peaks and in dips. Those at the Fermi level are averaged over about 0.1 eV, so beside a steep edge they take in its tail.", "The rest of the states lies in shells that aren't named, such as most elements' outer s, or in no orbital, as between the atoms. Most metals' empty p shells aren't projected on, so their neighbours' counts and shares take in part of that weight.", "The remaining notes are on the crystal's structure and ground state.", "r²SCAN puts the magnetic metals Cr, Fe and Co too low in energy beside many of their compounds, so one that has been made can seem unstable, most of all where that element is among its competing phases.", "r²SCAN can give a metal moments that are too large, or that the real one lacks, and can choose the wrong order."], "structure": {"cell": {"a": 7.571, "b": 7.738, "c": 3.471}, "sites": [["Fe", "2a", 0, 0, 0], ["Fe", "4e", 0.25, 0.25, 0], ["Fe", "4h", 0.2499, 0, 0.5], ["Ga", "2b", 0.5, 0, 0], ["Ga", "4j", 0, 0.2368, 0.5]], "relaxed_in": "r²SCAN", "starting_structure": "a calculated one from the Alexandria database"}, "values": {"filled_shells": {"Fe 3d": {"electrons_per_atom": 6.7, "centre_eV": -2.94, "lower_mark_eV": -4.8, "upper_mark_eV": -1.1}, "Ga 4s": {"electrons_per_atom": 1.2, "centre_eV": -7.61, "lower_mark_eV": -10.8, "upper_mark_eV": -2.8}, "Ga 4p": {"electrons_per_atom": 2.6, "centre_eV": -4.33, "lower_mark_eV": -8.6, "upper_mark_eV": -1.2}}, "states_at_the_fermi_level_per_eV_per_atom": 0.36, "mean_states_per_eV_per_atom_in_ranges_from_the_fermi_level": {"−1.5 to 0 eV": 0.59, "−0.3 to 0 eV": 0.34, "0 to 0.3 eV": 0.5, "0 to 1.5 eV": 0.79}, "shares_at_the_fermi_level_percent": {"Fe 3d": 65, "Ga 4p": 22, "Ga 4s": 4, "the rest": 9}, "states_at_the_fermi_level_per_eV_per_atom_of_its_element": {"Fe 3d": 0.38, "Ga 4s": 0.034, "Ga 4p": 0.21}}, "ground_state": {"method": "r²SCAN", "program": "our DFT code", "energy_above_hull_meV_per_atom": 27, "magnetic_order": "ferromagnetic"}, "notes_on_the_results": {"notes": ["Within 1.5 eV of the Fermi level the density of states, per eV and atom and averaged over about 0.1 eV, is highest (1.09) at +1.45 eV. Within 1.5 eV of the Fermi level it is lowest (0.34) at −0.15 eV."]}, "run_times": {"this_property": ["Our DFT code, r²SCAN single point with density of states (8 atoms, 490 k-points, 2,736-point k-mesh for the density of states, spin-polarised): 36 s on 16 vCPUs (AMD EPYC)."]}}